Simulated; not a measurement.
{"material": "amorphous In₀.₈Ti₀.₂O₁.₆ on GaN", "family": "amorphous insulators on GaN and silicon carbide", "design": {"channel": "GaN", "host": "In", "guest": "Ti", "share": 0.2, "nitrogen": 0}, "what": "one cell of amorphous In₀.₈Ti₀.₂O₁.₆", "formula": "In36Ti9O72", "method": "Quenched from the melt with the learned potential PET-MAD, which also gave the vibrations, and relaxed with its cell in r²SCAN (our DFT code). The gap with vibrations is from one snapshot, so its difference from the gap at rest is noisy. A gap is at Γ. It passes over one filled level for every 20 anions, and up to as many empty ones that are spread over fewer than ten atoms. The optical permittivity is from r²SCAN in VASP.", "check_against_measurements": {"summary": "Barriers for holes were compared with 18 photoemission values from three groups, mostly of simple oxides on GaN. A change of insulator within one group's values was 0.63 eV off, against 1.03 eV for predicting no change, but among the metal oxides alone it was hardly better than predicting no change. Barriers for electrons failed the same check (1.6 eV off, no better than no change), and oxynitrides, the interface's own dipole and the other properties are unchecked.", "properties": {"barrier for holes": {"bar": "missed, with an error in a change of 0.63 eV, where 0.5 was allowed and predicting no change gives 1.03", "least_change_taken_as_resolved": "0.65 eV"}}, "failed": {"barrier for electrons": "an error in a change of 1.63 eV, against a bar of 0.50 and 1.60 for predicting no change"}}, "known_limit": "Against 12 measured cases on GaN and SiC, ten of this method's conduction edges were within about 0.8 eV, as often high as low. MgO's was about 3 eV too low, and that of an oxide of Al and Ti 1.5 eV too high. So a change in the barrier for electrons between insulators was no better than predicting none.", "caveats": ["By our own rule, a cell is partly crystallised if its cations' strongest Bragg peak is over half a perfect crystal's. Glassy ones have 0.15 to 0.4 of it, and some lie between.", "The hybrid's gaps of these glasses can miss those of real films by about 2 eV either way. Silica's is 9.9 eV against a measured 8.9 (Afanas'ev and Stesmans, 2000), and MgO's barriers on GaN are 2.3 eV for holes and 0.1 for electrons, against a measured 1.2 and 2.8 (Supardan and colleagues, 2019)."], "quench_ps": 14.7, "partly_crystallised": false, "density_g_cm3": 6.137, "optical_permittivity_zz": 4.481, "gap_ev": {"r2scan": 1.926, "hse06": 2.891, "dielectric_dependent_pbe0": 3.375, "dielectric_dependent_pbe0_with_vibrations": 3.102}, "cations": {"In": {"anions_around": 5.5, "median_bond_angstrom": 2.16}, "Ti": {"anions_around": 5.667, "median_bond_angstrom": 1.963}}, "largest_force_left_ev_angstrom": 0.052, "structure_from_learned_potential": {"lattice_angstrom": [[11.509, 0.0, 0.0], [0.0, 11.509, 0.0], [0.0, 0.0, 11.509]], "sites_fractional": [["In", 0.8994, 0.6135, 0.2721], ["O", 0.7214, 0.1095, 0.9217], ["In", 0.2755, 0.9022, 0.7712], ["O", 0.7899, 0.2116, 0.1305], ["O", 0.7623, 0.4161, 0.5175], ["O", 0.0794, 0.8546, 0.7974], ["O", 0.5386, 0.3262, 0.4081], ["In", 0.7389, 0.2962, 0.6553], ["O", 0.1194, 0.1542, 0.5868], ["In", 0.2047, 0.3148, 0.2558], ["O", 0.9978, 0.1655, 0.9228], ["O", 0.6098, 0.6312, 0.6779], ["O", 0.7391, 0.9271, 0.3857], ["O", 0.5523, 0.8553, 0.9473], ["In", 0.759, 0.0866, 0.2733], ["O", 0.5373, 0.9948, 0.463], ["O", 0.0627, 0.5434, 0.2841], ["O", 0.7843, 0.4301, 0.0117], ["O", 0.2685, 0.791, 0.1612], ["O", 0.0955, 0.7425, 0.4332], ["O", 0.111, 0.9435, 0.2345], ["O", 0.4233, 0.5313, 0.792], ["O", 0.2246, 0.5886, 0.9272], ["O", 0.6607, 0.6394, 0.9189], ["O", 0.5446, 0.4254, 0.9762], ["In", 0.6024, 0.781, 0.7869], ["Ti", 0.0345, 0.0852, 0.3135], ["O", 0.456, 0.1214, 0.8888], ["In", 0.3732, 0.4892, 0.9942], ["In", 0.134, 0.2906, 0.9589], ["Ti", 0.5306, 0.2801, 0.2418], ["O", 0.249, 0.4033, 0.4163], ["In", 0.6733, 0.2825, 0.9768], ["O", 0.8973, 0.8049, 0.2691], ["O", 0.2772, 0.8469, 0.9437], ["O", 0.9524, 0.0183, 0.7457], ["In", 0.8662, 0.0776, 0.0193], ["In", 0.1877, 0.6122, 0.1711], ["O", 0.7698, 0.6639, 0.1381], ["O", 0.5859, 0.1429, 0.3214], ["O", 0.8163, 0.4726, 0.7435], ["In", 0.4865, 0.988, 0.2757], ["In", 0.933, 0.816, 0.4575], ["O", 0.4442, 0.7644, 0.4885], ["In", 0.0939, 0.3214, 0.634], ["O", 0.8555, 0.8875, 0.0426], ["O", 0.9263, 0.0389, 0.1921], ["O", 0.6422, 0.3195, 0.7988], ["In", 0.6968, 0.8036, 0.2489], ["O", 0.2101, 0.0716, 0.818], ["In", 0.1558, 0.5685, 0.4547], ["O", 0.0205, 0.2816, 0.2697], ["O", 0.0188, 0.4074, 0.0285], ["In", 0.4025, 0.2188, 0.7488], ["In", 0.6497, 0.4754, 0.3915], ["In", 0.2204, 0.8277, 0.3422], ["In", 0.2543, 0.0797, 0.4973], ["In", 0.8632, 0.5641, 0.5957], ["In", 0.634, 0.5461, 0.086], ["O", 0.4208, 0.0825, 0.6189], ["O", 0.2885, 0.342, 0.6488], ["In", 0.8117, 0.7283, 0.9671], ["In", 0.3789, 0.1964, 0.0349], ["In", 0.5798, 0.025, 0.997], ["O", 0.31, 0.3254, 0.9062], ["O", 0.0189, 0.4575, 0.5295], ["O", 0.6313, 0.6387, 0.3238], ["O", 0.405, 0.0083, 0.1085], ["O", 0.0272, 0.9829, 0.4391], ["O", 0.508, 0.292, 0.6137], ["O", 0.4228, 0.806, 0.7179], ["O", 0.7878, 0.8257, 0.8097], ["O", 0.844, 0.6545, 0.4411], ["O", 0.5088, 0.8118, 0.2326], ["O", 0.8844, 0.1539, 0.3965], ["O", 0.2046, 0.1687, 0.0795], ["O", 0.3722, 0.2117, 0.4458], ["In", 0.9268, 0.473, 0.8864], ["O", 0.3376, 0.9558, 0.3825], ["Ti", 0.4361, 0.9016, 0.5651], ["Ti", 0.9797, 0.8718, 0.1465], ["Ti", 0.6898, 0.9738, 0.5353], ["O", 0.2702, 0.917, 0.592], ["O", 0.2484, 0.5909, 0.6155], ["Ti", 0.5228, 0.1704, 0.5007], ["Ti", 0.9188, 0.8489, 0.7284], ["O", 0.0648, 0.9535, 0.0041], ["O", 0.8286, 0.4423, 0.2939], ["O", 0.5567, 0.2002, 0.0931], ["O", 0.3798, 0.2758, 0.2101], ["O", 0.9562, 0.6518, 0.891], ["O", 0.6866, 0.134, 0.5646], ["O", 0.0483, 0.7291, 0.104], ["O", 0.2809, 0.6438, 0.3333], ["O", 0.0872, 0.3966, 0.7987], ["In", 0.4301, 0.6339, 0.626], ["In", 0.4238, 0.7907, 0.0591], ["O", 0.2464, 0.4474, 0.1276], ["O", 0.9118, 0.2591, 0.6119], ["Ti", 0.0668, 0.0308, 0.8586], ["O", 0.4567, 0.6162, 0.1012], ["In", 0.6093, 0.4993, 0.8067], ["O", 0.6053, 0.8945, 0.6384], ["In", 0.1185, 0.735, 0.9312], ["In", 0.9144, 0.338, 0.4228], ["In", 0.9486, 0.0857, 0.573], ["In", 0.8971, 0.3548, 0.1482], ["O", 0.8452, 0.9241, 0.5865], ["O", 0.6018, 0.4186, 0.215], ["O", 0.1766, 0.1446, 0.336], ["O", 0.6577, 0.9733, 0.1659], ["In", 0.2467, 0.4931, 0.7678], ["Ti", 0.3835, 0.3706, 0.5005], ["O", 0.4627, 0.5164, 0.4804], ["In", 0.4562, 0.6621, 0.3328], ["In", 0.2261, 0.9732, 0.0889], ["O", 0.9444, 0.7248, 0.6382]]}, "structure_after_r2scan": {"lattice_angstrom": [[11.508, -0.026, 0.098], [-0.026, 11.442, 0.21], [0.098, 0.21, 11.751]], "sites_fractional": [["In", 0.9045, 0.6148, 0.2697], ["O", 0.7147, 0.1149, 0.9251], ["In", 0.274, 0.9037, 0.7784], ["O", 0.7842, 0.2125, 0.1304], ["O", 0.7628, 0.4143, 0.5086], ["O", 0.079, 0.8456, 0.7995], ["O", 0.524, 0.3356, 0.3947], ["In", 0.7274, 0.2945, 0.6492], ["O", 0.1122, 0.1617, 0.574], ["In", 0.2018, 0.3343, 0.2642], ["O", 0.9874, 0.1531, 0.9178], ["O", 0.6127, 0.6367, 0.6827], ["O", 0.744, 0.9231, 0.382], ["O", 0.5598, 0.8566, 0.9522], ["In", 0.7575, 0.0879, 0.274], ["O", 0.5399, 0.9879, 0.4613], ["O", 0.0683, 0.5455, 0.2985], ["O", 0.7815, 0.4293, 0.0049], ["O", 0.2685, 0.7948, 0.1653], ["O", 0.0984, 0.7492, 0.4416], ["O", 0.1091, 0.9475, 0.2289], ["O", 0.4249, 0.5318, 0.7933], ["O", 0.2206, 0.5831, 0.9127], ["O", 0.6649, 0.6396, 0.916], ["O", 0.5395, 0.4268, 0.9747], ["In", 0.6066, 0.7827, 0.7938], ["Ti", 0.0354, 0.0891, 0.3049], ["O", 0.4499, 0.125, 0.8932], ["In", 0.3652, 0.4978, 0.9925], ["In", 0.1257, 0.2747, 0.9505], ["Ti", 0.5218, 0.2825, 0.2384], ["O", 0.2527, 0.4047, 0.4246], ["In", 0.6669, 0.2856, 0.9782], ["O", 0.8984, 0.8026, 0.2671], ["O", 0.2775, 0.8421, 0.9472], ["O", 0.9582, 0.0106, 0.7321], ["In", 0.855, 0.0772, 0.0233], ["In", 0.1933, 0.6228, 0.187], ["O", 0.7652, 0.6626, 0.1384], ["O", 0.582, 0.1459, 0.3209], ["O", 0.8105, 0.4642, 0.741], ["In", 0.4847, 0.9875, 0.2752], ["In", 0.932, 0.815, 0.4516], ["O", 0.4411, 0.7731, 0.5056], ["In", 0.0739, 0.3169, 0.6376], ["O", 0.8508, 0.8878, 0.0481], ["O", 0.9245, 0.0398, 0.1895], ["O", 0.6253, 0.3133, 0.797], ["In", 0.6976, 0.8029, 0.2465], ["O", 0.1987, 0.0685, 0.8187], ["In", 0.1573, 0.573, 0.465], ["O", 0.0197, 0.2894, 0.2622], ["O", 0.0158, 0.3957, 0.0179], ["In", 0.4489, 0.2256, 0.746], ["In", 0.6537, 0.4693, 0.3786], ["In", 0.2191, 0.8345, 0.3405], ["In", 0.2426, 0.0805, 0.486], ["In", 0.8549, 0.5599, 0.5914], ["In", 0.6289, 0.5482, 0.0789], ["O", 0.4641, 0.0804, 0.6322], ["O", 0.3218, 0.3378, 0.6564], ["In", 0.812, 0.7307, 0.9703], ["In", 0.3733, 0.2045, 0.0343], ["In", 0.5726, 0.0275, 0.0013], ["O", 0.2992, 0.3368, 0.918], ["O", 0.0151, 0.4547, 0.528], ["O", 0.6315, 0.6398, 0.3318], ["O", 0.4075, 0.001, 0.1069], ["O", 0.032, 0.9873, 0.4328], ["O", 0.5426, 0.2907, 0.5968], ["O", 0.4257, 0.8125, 0.7294], ["O", 0.7945, 0.8272, 0.8117], ["O", 0.8488, 0.6511, 0.4376], ["O", 0.5076, 0.8097, 0.2397], ["O", 0.887, 0.1566, 0.3891], ["O", 0.2019, 0.1544, 0.0667], ["O", 0.3757, 0.2036, 0.4648], ["In", 0.9231, 0.4701, 0.8809], ["O", 0.3295, 0.9673, 0.3717], ["Ti", 0.447, 0.9117, 0.5846], ["Ti", 0.9808, 0.8745, 0.1434], ["Ti", 0.6947, 0.9664, 0.5295], ["O", 0.2834, 0.9401, 0.6031], ["O", 0.2477, 0.5849, 0.6206], ["Ti", 0.5288, 0.1643, 0.4964], ["Ti", 0.9232, 0.8403, 0.7241], ["O", 0.0623, 0.9413, 0.0019], ["O", 0.8295, 0.4442, 0.2857], ["O", 0.5481, 0.2017, 0.0946], ["O", 0.3698, 0.2752, 0.2086], ["O", 0.9531, 0.6467, 0.899], ["O", 0.6988, 0.1242, 0.5507], ["O", 0.0471, 0.7243, 0.1097], ["O", 0.2848, 0.6514, 0.3449], ["O", 0.0839, 0.3871, 0.7938], ["In", 0.4303, 0.6368, 0.6366], ["In", 0.4269, 0.7961, 0.0662], ["O", 0.2483, 0.4637, 0.1377], ["O", 0.9005, 0.2528, 0.613], ["Ti", 0.0574, 0.0207, 0.8543], ["O", 0.4563, 0.6196, 0.0881], ["In", 0.6096, 0.5007, 0.8082], ["O", 0.6135, 0.8909, 0.642], ["In", 0.1163, 0.7252, 0.9368], ["In", 0.917, 0.3417, 0.4156], ["In", 0.9423, 0.0844, 0.5636], ["In", 0.8929, 0.3555, 0.1422], ["O", 0.8498, 0.9163, 0.5801], ["O", 0.6052, 0.4162, 0.2063], ["O", 0.1741, 0.1556, 0.3307], ["O", 0.6563, 0.9765, 0.1689], ["In", 0.2517, 0.4766, 0.7682], ["Ti", 0.3867, 0.3727, 0.5042], ["O", 0.4622, 0.52, 0.4937], ["In", 0.4599, 0.6715, 0.3618], ["In", 0.2257, 0.9692, 0.0798], ["O", 0.9398, 0.7144, 0.6397]]}, "run_times": ["r²SCAN and HSE06 on the channel's crystal in our DFT code (4 atoms): 11 s on 16 vCPUs (Intel Xeon).", "melt, quench and vibrations of the glass with PET-MAD, 6 runs (117 atoms): 2,919 to 3,316 s each on 4 vCPUs (AMD EPYC).", "r²SCAN relaxation of the glass in our DFT code, 6 runs (117 atoms): 172 to 987 s each on 16 vCPUs (AMD EPYC, Intel Xeon).", "levels of the glass in our DFT code, once with HSE06 and twice with dielectric-dependent PBE0, 6 runs (117 atoms): 412 to 1,124 s each on 16 vCPUs (AMD EPYC, Intel Xeon).", "melt and quench of the insulator on the channel with PET-MAD, 10 runs (294 atoms): 787 to 2,354 s each on 16 vCPUs (AMD EPYC, Intel Xeon).", "r²SCAN relaxation of the stack in our DFT code, 10 runs (384 atoms): 371 to 877 s each on 16 vCPUs (AMD EPYC, Intel Xeon)."]}